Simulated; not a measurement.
{"formula": "Cd2TeS", "space_group": "R3m", "property": "Bader charges", "method": {"name": "r²SCAN+rVV10, with Bader's analysis of the density", "program": "our DFT code", "known_error": "In our tests on over 100 crystals, our DFT code's and VASP's mean charges of an element differed by 0.01 e in the median, and by about 0.3 e at most, in perchlorates, where our DFT code's match a calculation with all the electrons."}, "notes": ["Sites are numbered by element in the order of the structure's list, and are given only where an element's atoms differ by 0.05 e or more.", "A Bader charge is not an oxidation state: in a salt it's usually smaller, and in an alloy it also counts how the atoms share the space.", "Our own script averages the atoms' charges, and gives any maximum of the density on a bond between two like atoms of a non-metal or metalloid to those atoms.", "The values leave out spin–orbit coupling.", "The remaining notes are on the crystal's structure and ground state.", "The ground state's two gaps alone don't show whether spin–orbit coupling has inverted the bands.", "With spin–orbit coupling a gap in r²SCAN+rVV10 is usually too narrow, unless the bands are inverted, so it needn't be nearer the real one than the gap without."], "caution": "The crystal's structure or ground state is in some doubt; see the notes after the results.", "values": {"mean_charges_e": {"Cd": 0.77, "Te": -0.61, "S": -0.93}, "charges_of_unlike_sites_e": {"Cd1": 0.65, "Cd2": 0.88}, "mean_basin_volumes_Å3": {"Cd": 22.5, "Te": 41.5, "S": 31.7}}, "structure": {"cell": {"a": 4.365, "c": 21.5}, "sites": [["Cd", "3a", 0, 0, 0], ["Cd", "3a", 0, 0, 0.4827], ["Te", "3a", 0, 0, 0.6138], ["S", "3a", 0, 0, 0.1175]], "relaxed_in": "r²SCAN+rVV10", "starting_structure": "a calculated one from the Alexandria database"}, "ground_state": {"method": "r²SCAN+rVV10", "program": "our DFT code", "energy_above_hull_meV_per_atom": 52, "magnetic_order": "none"}, "notes_on_the_results": {"notes": ["The remaining notes are on the crystal's structure and ground state.", "Another structure of this formula, one from Alexandria in space group I-42d, lies 33 meV per atom below the crystal.", "In r²SCAN+rVV10, a gap as narrow as this crystal's is often half the real one, or less."]}, "run_times": {"this_property": ["Our DFT code, r²SCAN+rVV10 single point with Bader charges (4 atoms, 392 k-points): 15 s on 4 vCPUs (AMD EPYC)."]}}